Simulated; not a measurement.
{"formula": "Mn2Sb3O5I3", "space_group": "P-1", "property": "magnetic ground state among collinear orders", "method": {"name": "r²SCAN+U+rVV10 (U = 1.7 eV on Mn)", "program": "dft", "known_error": "On oxides and halides with a U in our tests, it told rightly whether a magnet has a net moment or is an antiferromagnet in 158 of 184, missed measured ordered moments by 0.3 μB on average, and gave an order to 10 of 11 that really have none. Its competing phases and elements may have used any of our builds. Put on one zero, their energies agreed within 0.13 meV per atom in nine of ten, but about one magnetic run in fifty ended in another state."}, "notes": ["The moments are spins alone, and a site's is that within a sphere whose radius is about 0.4 of its atom's shortest bond.", "A label such as Mn1 counts that element's sites, in the structure's order.", "The values with spin–orbit coupling rest on a further run, with no atom moved and the spins started along c. All the others leave it out.", "In our tests on oxides of divalent Mn or Ni, the gap in r²SCAN with a U was mostly too narrow, by up to 1.8 eV."], "caution": "Some of these results are doubtful; see the notes after them.", "values": {"magnetic_order": "antiferromagnetic", "kind_of_order_is_decided_in_this_method": true, "net_moment_μB_per_formula_unit": 0.0, "site_moments_μB": {"Mn1": [4.2, -4.2], "Mn2": [4.08, -4.08], "O1": [0.04, -0.04]}, "with_spin_orbit": {"sizes_of_spin_moments_μB": {"Mn": {"from": 4.08, "to": 4.2}}}, "without_it_on_the_same_k_points": {"sizes_of_spin_moments_μB": {"Mn": {"from": 4.08, "to": 4.2}}}, "list_of_orders": [{"order": "spins opposed in none of the Mn1–Mn1 pairs at 3.31 Å, all of the Mn1–Mn2 pairs at 3.45 Å, all of the Mn1–Mn1 pairs at 3.86 Å, all of the Mn2–Mn2 pairs at 6.81 Å and none at 7.04 Å", "energy_meV_per_magnetic_atom": -2.5}, {"order": "spins opposed in all of the Mn1–Mn1 pairs at 3.31 Å, none of the Mn1–Mn2 pairs at 3.45 Å, all of the Mn1–Mn1 pairs at 3.86 Å, all of the Mn2–Mn2 pairs at 6.81 Å and none at 7.04 Å", "energy_meV_per_magnetic_atom": -2.5}, {"order": "spins opposed in all of the Mn1–Mn1 pairs at 3.31 Å, none of the Mn1–Mn2 pairs at 3.45 Å, none of the Mn1–Mn1 pairs at 3.86 Å, all of the Mn2–Mn2 pairs at 6.81 Å and none at 7.04 Å", "energy_meV_per_magnetic_atom": -2.5}, {"order": "the ground state's order (spins opposed in all of the Mn1–Mn1 pairs at 3.31 Å, none of the Mn1–Mn2 pairs at 3.45 Å, all of the Mn1–Mn1 pairs at 3.86 Å, all of the Mn2–Mn2 pairs at 6.81 Å and all at 7.04 Å)", "energy_meV_per_magnetic_atom": -2.4}, {"order": "parallel spins", "energy_meV_per_magnetic_atom": 0}]}, "structure": {"cell": {"a": 6.406, "b": 9.617, "c": 10.262, "alpha": 95.89, "beta": 107.2, "gamma": 92.39}, "sites": [["Mn", "2i", 0.2192, 0.417, 0.5002], ["Mn", "2i", 0.2493, 0.708, 0.7589], ["Sb", "2i", 0.2118, 0.434, 0.166], ["Sb", "2i", 0.2663, 0.7319, 0.4126], ["Sb", "2i", 0.2736, 0.1397, 0.2873], ["O", "2i", 0.0864, 0.3128, 0.2829], ["O", "2i", 0.1511, 0.6291, 0.5378], ["O", "2i", 0.356, 0.5413, 0.3545], ["O", "2i", 0.416, 0.2451, 0.4738], ["O", "2i", 0.4167, 0.2759, 0.1968], ["I", "2i", 0.1926, 0.8044, 0.0317], ["I", "2i", 0.2513, 0.4088, 0.8034], ["I", "2i", 0.2629, 0.9874, 0.6686]], "relaxed_in": "r²SCAN+U+rVV10 (U = 1.7 eV on Mn)", "starting_structure": "a calculated one from the Materials Project"}, "ground_state": {"method": "r²SCAN+U+rVV10", "program": "dft", "energy_above_hull_meV_per_atom": 0}, "notes_on_the_results": {"notes": ["By their coarse meshes of k-points, the list's energies can be several meV off.", "Spins are opposed in all of the Mn1–Mn1 pairs at 3.29 Å and in none of the Mn1–Mn2 pairs at 3.44 Å. The spins form alternating (−1 1 1) layers, 2.5 to 2.7 Å apart.", "This is the lowest state found from 33 collinear starts. The list's distances and energies, per Mn, are from rougher runs with fewer k-points, on the structure relaxed from parallel spins. With the two compared states relaxed and with the full k-points, this state lies 2.6 meV per Mn below parallel spins. The order that is lowest in the list has no final run to set against this one, so the pattern of the opposed spins is in doubt. The list leaves out further states, from −2.5 up."]}}